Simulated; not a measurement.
{"property": "binding energies and charge levels of a defect pair", "host": "wurtzite AlN", "formula": "AlN", "space_group": "P6_3mc", "defect": "Ge on a site of Al next to Zr on a site of Al", "symbol": "Ge_Al–Zr_Al", "method": "The defects' values and the gaps are calculated by DFT, and not measured. The main ones are the hybrid HSE06's, with PBE0's and r²SCAN's beside them where those were obtained. The program is the DFT code, a plane-wave PAW code, at 420 eV, with one mean-value k-point in each supercell. In every functional the cell is held at r²SCAN's lattice, and the host's sites and the distances between them are r²SCAN's. At each charge r²SCAN relaxed many starts in the small cell (sites, bonds made or broken, spins and random moves), and the best of those in the main cell. HSE06 then relaxed the best few at the charges that might be stable, with further starts where a carrier might settle on one atom. PBE0, whose gap is wider, relaxed HSE06's lowest states again. Charged cells have Kumagai and Oba's correction (Phys. Rev. B 89, 195205), by our own code, with the static permittivity. Band edges are the perfect crystal's in the same functional, a hybrid's from a coarse mesh plus r²SCAN's change to a fine one, and they aren't shifted to the measured gap. As a check of the size, r²SCAN's lowest structures were relaxed again in the large cell. There is no spin–orbit coupling, dispersion term or vibrational energy. Each run's spin is collinear and fixed. Open shells with no net spin were tried only on dangling bonds in a covalent crystal, or where some moments had turned over by themselves. Holes on separate anions were mostly tried only with parallel spins, so their net spin is undecided.", "known_error": "Against 60 measured levels of pairs, most of them in Si and none a deep one in an oxide, this method's HSE06 missed by 0.09 eV on average and by at most 0.42, so close levels or spins may be in the wrong order, and 14 of the 60 came out metastable or at or beyond a band's edge. Against 18 measured binding energies HSE06 missed by 0.21 eV on average and by at most 0.74, nearly always binding too strongly. Other functionals' values weren't checked against measurements. Levels in wide-gap oxides and nitrides are probably less sure, since they move with the share of exact exchange. The large cell moved about 95% of r²SCAN's levels and bindings by 0.09 eV or less, though it tends to move a layered host's further. Searching 61 defects again, with three times the random moves, found a lower state in HSE06 for 5 of them, by 0.2 to 0.5 eV, and at 7 of 183 stable charges.", "definitions": "The two parts are nearest neighbours of their kinds of site, and an interstitial lies beside its partner or on an atom beside it. A binding energy is the separate parts' energy less the pair's, so it's positive where they attract. At a fixed charge the parts share it in the cheapest way that their counted states allow, which may leave a hole (h⁺) or an electron (e⁻) to the crystal. At a given Fermi level each has its own stable charge, and electrons come and go at that level. A neutral defect is the lowest of its neutral state and its charged ones with their carriers given to the crystal, at the band's edge or self-trapped. Each charge has the lowest sites, shape and spin that were found for it, so a level may join states on unlike sites. Levels are thermodynamic. Stable charges, structures and unlabelled values are HSE06's. A level at or just beyond an edge is of a localised state, and may lie inside the real gap, above all where HSE06's is too narrow. Another functional's values are for the same charges, from its own valence band, and may lie outside its own gap. They're left out where no such state was obtained in it, or its lowest isn't counted. A state isn't counted if a carrier has over 30% of its weight spread on the far half of the atoms, so shallow, hydrogen-like levels are missing, and such a donor or acceptor shows as charged across the gap. Nor is one in which the host breaks down at an extreme charge, by joining its anions with more holes than the parts bring or by further atoms leaving their sites, though most that have a milder charge's shape do count, as do most pairs with v_O at +2. Such states weren't searched in full. A state's energy is its cell's less the perfect cell's, with its electrons exchanged at the valence band's top and no reservoir for its atoms. Its nearest atoms are in Å from its middle. An atom's moment is the spin in its share of the cell, which can be a neighbour's dangling bond's. A small v is a vacancy.", "notes_with_values_in_HSE06_unless_they_name_another_method": ["Some of these results are doubtful; see the notes after them."], "band_gap_eV": {"HSE06": 5.6, "PBE0": 6.32, "r2SCAN": 4.88}, "binding_energies": {"at_fixed_charge": [{"reaction": "Ge_Al(+1) + Zr_Al(+1) → Ge_Al–Zr_Al(+2)", "binding_eV": {"HSE06": -0.55, "PBE0": -0.56, "r2SCAN": -0.55, "r2SCAN_in_the_large_cell": -0.54}}, {"reaction": "Ge_Al(-1) + Zr_Al(+1) → Ge_Al–Zr_Al(0)", "binding_eV": {"HSE06": 1.2, "PBE0": 1.2, "r2SCAN": 1.17, "r2SCAN_in_the_large_cell": 1.17}}, {"reaction": "Ge_Al(-1) + Zr_Al(0) → Ge_Al–Zr_Al(-1)", "binding_eV": {"HSE06": 1.3, "PBE0": 1.3, "r2SCAN": 1.35, "r2SCAN_in_the_large_cell": 1.36}}, {"reaction": "Ge_Al(-1) + Zr_Al(-1) → Ge_Al–Zr_Al(-2)", "binding_eV": {"HSE06": 1.28, "PBE0": 1.28, "r2SCAN": 1.3, "r2SCAN_in_the_large_cell": 1.3}}], "by_fermi_level_in_HSE06": [{"fermi_level": "the valence band's top", "reaction": "Ge_Al(+1) + Zr_Al(+1) → Ge_Al–Zr_Al(+2)", "binding_eV": {"HSE06": -0.55}}, {"fermi_level": "mid-gap", "reaction": "Ge_Al(+1) + Zr_Al(+1) → Ge_Al–Zr_Al(+2)", "binding_eV": {"HSE06": -0.55}}, {"fermi_level": "the conduction band's bottom", "reaction": "Ge_Al(-1) + Zr_Al(-1) → Ge_Al–Zr_Al(-2)", "binding_eV": {"HSE06": 1.28}}], "between_neutral_defects_in_HSE06": {"binding_eV": {"HSE06": 1.49}, "with_their_carriers_in_the_crystal": []}, "further_apart_in_r2SCAN": {"charge": 2, "about": "Some pairings beyond nearest neighbours, on the nearest pair's kinds of site, each relaxed once at its spin, with no search. A negative energy means that it's bound more strongly.", "pairings": [{"sites_apart_Å": 4.37, "energy_above_the_nearest_pair_eV": {"r2SCAN": -0.2}}, {"sites_apart_Å": 4.37, "energy_above_the_nearest_pair_eV": {"r2SCAN": -0.17}}, {"sites_apart_Å": 4.37, "energy_above_the_nearest_pair_eV": {"r2SCAN": -0.15}}]}}, "stable_charges_in_HSE06": [2, 0, -1, -2], "charge_transition_levels": [{"transition": "(+2/0)", "above_valence_band_eV": {"HSE06": 3.89, "PBE0": 4.27, "r2SCAN": 3.3, "r2SCAN_in_the_large_cell": 3.3}, "below_conduction_band_in_HSE06_eV": 1.71}, {"transition": "(0/-1)", "above_valence_band_eV": {"HSE06": 4.49, "PBE0": 4.87, "r2SCAN": 3.89, "r2SCAN_in_the_large_cell": 3.88}, "below_conduction_band_in_HSE06_eV": 1.11}, {"transition": "(-1/-2)", "above_valence_band_eV": {"HSE06": 5.27, "PBE0": 5.66, "r2SCAN": 4.71, "r2SCAN_in_the_large_cell": 4.7}, "below_conduction_band_in_HSE06_eV": 0.33}], "levels_of_metastable_charges_between": [{"transition": "(+2/+1)", "above_valence_band_eV": {"HSE06": 3.91, "PBE0": 4.29, "r2SCAN": 3.38, "r2SCAN_in_the_large_cell": 3.38}, "below_conduction_band_in_HSE06_eV": 1.69}, {"transition": "(+1/0)", "above_valence_band_eV": {"HSE06": 3.88, "PBE0": 4.26, "r2SCAN": 3.21, "r2SCAN_in_the_large_cell": 3.22}, "below_conduction_band_in_HSE06_eV": 1.72}], "parts_alone": {"Ge_Al": {"stable_charges_in_HSE06": [1, -1], "charge_transition_levels": [{"transition": "(+1/-1)", "above_valence_band_eV": {"HSE06": 4.77, "PBE0": 5.15, "r2SCAN": 4.16, "r2SCAN_in_the_large_cell": 4.16}, "below_conduction_band_in_HSE06_eV": 0.83}], "levels_of_metastable_charges_between": [{"transition": "(+1/0)", "above_valence_band_eV": {"HSE06": 5.24, "PBE0": 5.63, "r2SCAN": 4.56, "r2SCAN_in_the_large_cell": 4.56}, "below_conduction_band_in_HSE06_eV": 0.36}, {"transition": "(0/-1)", "above_valence_band_eV": {"HSE06": 4.3, "PBE0": 4.67, "r2SCAN": 3.76, "r2SCAN_in_the_large_cell": 3.75}, "below_conduction_band_in_HSE06_eV": 1.3}]}, "Zr_Al": {"stable_charges_in_HSE06": [1, 0, -1], "charge_transition_levels": [{"transition": "(+1/0)", "above_valence_band_eV": {"HSE06": 4.59, "PBE0": 4.97, "r2SCAN": 4.07, "r2SCAN_in_the_large_cell": 4.07}, "below_conduction_band_in_HSE06_eV": 1.01}, {"transition": "(0/-1)", "above_valence_band_eV": {"HSE06": 5.25, "PBE0": 5.64, "r2SCAN": 4.66, "r2SCAN_in_the_large_cell": 4.64}, "below_conduction_band_in_HSE06_eV": 0.35}]}}, "states": [{"method": "HSE06", "charge": 2, "stable_for_fermi_levels_eV": [0.0, 3.89], "net_spin_μB": 0, "structure": "One Ge lies on a 4-fold site of Al, with 4 N at 1.85 to 1.87 Å. One Zr lies on a 4-fold site of Al, with 5 N at 2.02 to 2.89 Å. Those two atoms are 3.21 Å apart.", "energy_eV": {"HSE06": -7407.395}, "of_which_Kumagai_Oba_correction_eV": 1.203, "nearest_atoms": ["Ge -0.80 -1.39 0.05", "Zr 0.80 1.39 -0.05", "N -2.32 -2.24 -0.54", "N -0.91 0.36 -0.60", "N 0.77 -2.20 -0.55", "N -0.76 -1.33 1.92", "N 0.80 3.33 -0.60", "N 2.48 0.40 -0.59", "N 0.79 1.37 2.00"], "next_state_found": {"method": "HSE06", "higher_by_eV": {"HSE06": 0.07}, "net_spin_μB": 0, "structure": "One Ge lies on a 4-fold site of Al, with 4 N at 1.85 to 1.89 Å. One Zr lies on a 4-fold site of Al, with 4 N at 2.02 to 2.07 Å. Those two atoms are 3.12 Å apart."}}, {"method": "HSE06", "charge": 1, "stable_for_fermi_levels_eV": null, "net_spin_μB": 1, "structure": "One Zr lies on a 4-fold site of Al, with 5 N at 2.05 to 2.71 Å. One Ge lies on a 4-fold site of Al, with 4 N at 1.85 to 1.88 Å. Those two atoms are 3.35 Å apart. Its largest moments, in μB, are 0.59 on Zr.", "energy_eV": {"HSE06": -7403.484}, "of_which_Kumagai_Oba_correction_eV": 0.395}, {"method": "HSE06", "charge": 0, "stable_for_fermi_levels_eV": [3.89, 4.49], "net_spin_μB": 0, "structure": "One Ge lies on a 4-fold site of Al, with 3 N at 1.95 to 1.97 Å. One Zr lies on a 4-fold site of Al, with 4 N at 2.00 to 2.13 Å. Those two atoms are 2.79 Å apart. Of the host's other atoms, these have drawn together: Al–N from 3.08 to 2.00 Å.", "energy_eV": {"HSE06": -7399.607}, "of_which_Kumagai_Oba_correction_eV": 0, "nearest_atoms": ["Ge 0.66 0.38 -1.17", "Zr -0.66 -0.38 1.17", "N 2.30 -0.44 -1.84", "N 0.77 2.21 -1.83", "N -0.91 -0.52 -1.94", "N 1.02 0.59 1.61", "N -2.43 0.54 0.63", "N -0.75 -2.38 0.63", "N -0.82 -0.48 3.29"], "next_state_found": {"method": "HSE06", "higher_by_eV": {"HSE06": 0.17}, "net_spin_μB": 0, "structure": "One Ge lies on a 4-fold site of Al, with 4 N at 1.97 to 2.48 Å. One Zr lies on a 4-fold site of Al, with 4 N at 1.94 to 2.14 Å. Those two atoms are 2.77 Å apart."}}, {"method": "HSE06", "charge": -1, "stable_for_fermi_levels_eV": [4.49, 5.27], "net_spin_μB": 1, "structure": "One Ge lies on a 4-fold site of Al, with 3 N at 1.98 to 2.00 Å and 1 Zr at 2.60 Å. One Zr lies 0.35 Å from a 4-fold site of Al, with 5 N at 2.01 to 2.95 Å and 1 Ge at 2.60 Å. Those two atoms are 2.60 Å apart. Of the host's other atoms, these have drawn together: Al–N from 3.08 to 1.97 Å. Its largest moments, in μB, are 0.47 on Zr and 0.13 on Ge.", "energy_eV": {"HSE06": -7395.122}, "of_which_Kumagai_Oba_correction_eV": 0.005, "nearest_atoms": ["Ge -0.63 0.37 -1.08", "Zr 0.63 -0.37 1.08", "N -2.28 -0.45 -1.79", "N -0.75 2.21 -1.79", "N 0.96 -0.56 -1.85", "N -1.02 0.60 1.69", "N 2.53 0.52 0.70", "N 0.82 -2.46 0.69", "N 0.84 -0.49 3.35"]}, {"method": "HSE06", "charge": -2, "stable_for_fermi_levels_eV": [5.27, 5.6], "net_spin_μB": 0, "structure": "One N lies between the sites, with 3 Al at 1.78 to 1.95 Å and 1 Zr at 2.01 Å. One Ge lies on a 4-fold site of Al, with 3 N at 2.02 to 2.07 Å and 1 Zr at 2.48 Å. One Zr lies 0.39 Å from a 4-fold site of Al, with 5 N at 2.01 to 2.93 Å and 1 Ge at 2.48 Å. A 4-fold site of N is empty, 1.00 Å from the N, 1.79 Å from the Ge and 1.59 Å from the Zr.", "energy_eV": {"HSE06": -7389.853}, "of_which_Kumagai_Oba_correction_eV": 0.38, "nearest_atoms": ["N -0.59 0.35 1.09", "Ge -0.15 0.09 -1.64", "Zr 1.05 -0.61 0.41", "Al -0.34 2.10 0.91", "Al -1.98 -0.75 0.90", "Al -0.36 0.21 3.02", "N 1.43 -0.83 -2.48", "N -1.89 -0.69 -2.43", "N -0.35 1.99 -2.43", "N 3.00 0.27 0.10", "N 1.27 -2.74 0.09", "N 1.27 -0.74 2.75", "N -2.02 -0.82 2.81", "N -0.30 2.17 2.82"], "next_state_found": {"method": "HSE06", "higher_by_eV": {"HSE06": 0.47}, "net_spin_μB": 2, "structure": "One N lies between the sites, with 3 Al at 1.79 to 1.92 Å and 1 Zr at 2.02 Å. One Ge lies 0.38 Å from a 4-fold site of Al, with 3 N at 2.00 to 2.51 Å and 1 Zr at 2.64 Å. One Zr lies 0.47 Å from a 4-fold site of Al, with 5 N at 2.02 to 2.73 Å and 1 Ge at 2.64 Å. A 4-fold site of N is empty, 1.00 Å from the N, 1.70 Å from the Ge and 1.58 Å from the Zr. Its largest moments, in μB, are 0.58 on Zr and 0.48 on Ge."}}, {"method": "HSE06", "charge": -3, "stable_for_fermi_levels_eV": null, "net_spin_μB": 1, "structure": "One Zr lies 0.56 Å from a 4-fold site of Al, with 5 N at 2.03 to 2.65 Å. One Ge lies 0.61 Å from a 4-fold site of Al, with 3 N at 2.06 to 2.53 Å, 2 Al at 2.58 Å and 1 Zr at 2.65 Å. Those two atoms are 2.65 Å apart. Of the host's other atoms, these have drawn together: N–Al from 3.08 to 1.92 Å. Its largest moments, in μB, are 0.51 on Zr.", "energy_eV": {"HSE06": -7383.925}, "of_which_Kumagai_Oba_correction_eV": 1.119}], "search": {"charges_tried": [-4, -3, -2, -1, 0, 1, 2, 3, 4], "r2SCAN_relaxations_in_the_small_cell": 497, "r2SCAN_relaxations_in_the_main_cell": 53, "HSE06_relaxations": 24}, "host_crystal": {"lattice": "relaxed in r²SCAN", "primitive_cell_Å": ["3.1066 0.0000 0.0000", "-1.5533 2.6904 0.0000", "0.0000 0.0000 4.9785"], "atoms_Å": ["Al 0.0000 1.7936 0.0010", "Al 1.5533 0.8968 2.4902", "N 0.0000 1.7936 1.9008", "N 1.5533 0.8968 4.3900"], "static_permittivity_in_r2SCAN_xx_yy_zz": [7.7, 7.7, 9.1], "supercells": {"small": {"atoms": 72, "nearest_image_Å": 9.6}, "main": {"atoms": 160, "nearest_image_Å": 12.4, "matrix": [[-4, 0, 0], [1, -2, 2], [2, 5, 0]], "k_point": [0.188, 0.145, 0.25]}, "large": {"atoms": 320, "nearest_image_Å": 15.9}}}, "notes_on_the_results": {"notes_with_values_in_HSE06_unless_they_name_another_method": ["Ge_Al–Zr_Al(-2) has more of the host's atoms off their sites than at +2, so its further carriers may be held by the rearranged host as much as by the defect."]}, "run_times": ["search of many r²SCAN relaxations, four at a time, in the small cell, 13 runs (72 atoms): 396 to 939 s each on 16 vCPUs (AMD EPYC).", "r²SCAN relaxation, in the main cell, 57 runs: 26 to 406 s each on 8 vCPUs (AMD EPYC, Intel Xeon).", "HSE06 band edges, in the primitive cell (4 atoms): 8 s on 32 vCPUs (AMD EPYC).", "r²SCAN band edges, in the primitive cell, 2 runs (4 atoms): 6 to 10 s each on 32 vCPUs (AMD EPYC).", "HSE06 relaxation, in the main cell, 25 runs: 5 to 21 s each on one H100.", "r²SCAN relaxation, in the large cell: 29 s on 32 vCPUs (AMD EPYC).", "r²SCAN relaxation, in the large cell, 5 runs: 4 to 7 s each on one H100.", "PBE0 relaxation, in the main cell, 6 runs: 4 to 9 s each on one H100.", "PBE0 band edges, in the primitive cell (4 atoms): 9 s on 32 vCPUs (AMD EPYC)."]}